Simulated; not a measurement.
{"formula": "OsSi", "space_group": "P2_13", "property": "effective masses", "method": {"name": "r²SCAN without spin–orbit coupling or phonons, as the bare bands' conductivity masses, averaged over each edge's carriers at 300 K", "program": "The DFT code and BoltzTraP2 26.3.1", "known_error": "We have no test on the edges of a gap that may lie between d levels, whose masses depend strongly on the functional."}, "notes": ["The distance to the next band is the least at one k-point, among the states within 0.1 eV of the edge.", "Spin–orbit coupling on its heavy atoms can change the masses markedly.", "Coordinates of k are in the reciprocal axes of the conventional cell.", "The remaining notes are on the crystal's structure and ground state.", "In an intermetallic compound, boride, carbide or silicide of a transition metal, the gap in r²SCAN can be too wide as well as too narrow.", "With spin–orbit coupling a gap in r²SCAN is usually too narrow, so it needn't be nearer the real one than the gap without."], "values": {"electron_mass_mₑ": 1.8, "electron_density_of_states_mass_mₑ": 11, "effective_density_of_conduction_states_at_300_K_per_cm3": 8.6e+20, "conduction_bottom_at": "near k = (0.4, 0.04, 0)", "distance_to_the_next_conduction_band_eV": 0.0, "hole_mass_mₑ": 1.0, "hole_density_of_states_mass_mₑ": 3.4, "effective_density_of_valence_states_at_300_K_per_cm3": 1.6e+20, "valence_top_at": "near k = (0.29, 0, 0)", "distance_to_the_next_valence_band_eV": 0.16}, "structure": {"cell": {"a": 4.758}, "sites": [["Os", "4a", 0.1264, 0.1264, 0.1264], ["Si", "4a", 0.4145, 0.4145, 0.4145]], "relaxed_in": "r²SCAN", "starting_structure": "a measured one from the Crystallography Open Database"}, "ground_state": {"method": "r²SCAN", "program": "dft", "energy_above_hull_meV_per_atom": 0, "magnetic_order": "none"}, "run_times": {"this_property": ["r²SCAN single point with band energies, 5 runs (8 atoms, 250 k-points): from 8 s (bands at 2 k-points) to 22 s (bands at 182 k-points) on 4 vCPUs (AMD EPYC), summing to 72 s.", "r²SCAN single point with band energies, 2 runs (8 atoms, 250 k-points, bands at 320 k-points): 11 to 13 s each on 16 vCPUs (AMD EPYC).", "BoltzTraP2, band interpolation and Boltzmann transport (8 atoms, 5 bands, 593 irreducible k-points): 23 s on 4 vCPUs (AMD EPYC).", "Together these used 13 vCPU-minutes."]}}